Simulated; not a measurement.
{"step": "H in the N vacancy → the vacancy + H on a nearby anion, in a cell of charge +2", "site": "a vacancy of N", "place": "1.4 Å into the GaN from interface 1, the Ga face, (0001), of GaN under Si₃N₄", "stack": "Si₃N₄ on the polar faces of GaN", "series": ["the reactions of one N vacancy (at N133, a vacancy of N) in a stack of Si₃N₄ on the polar faces of GaN, by the reagent", "the step H in the N vacancy → the vacancy + H on a nearby anion, in a cell of charge +2, at the N vacancy of GaN in a stack of Si₃N₄ on the polar faces of GaN, by its depth at interface 1, the Ga face, (0001), of GaN under Si₃N₄", "H in the N vacancy → the vacancy + H on a nearby anion, in a cell of charge +2, at the vacancy that N133 leaves in a stack of Si₃N₄ on the polar faces of Al₀.₂₅Ga₀.₇₅N, and in stacks of the same bonding, by the channel's share of Al"], "model": "The clean cell has 292 atoms and is 11.5 × 11.5 Å in the plane. It repeats 12 Å of GaN and 11 Å of amorphous Si₃N₄, with no vacuum. In the plane the GaN has r²SCAN's lattice constant (a = 3.184 Å). The film is one small network of about 3.0 g/cm³, which stands in for the glass. 10% of its atoms are H, which its band edges and permittivity leave out. Interface 1 has 13 Ga–N bonds to the film. Interface 2 has seven N–Si bonds to the film, with three threefold N atoms left unbonded to it. Both faces' bonding was chosen by counting electrons, to fill every bond and to offset the crystal's polarisation. In r²SCAN the highest filled level, which lies mostly on N in the film, is 0.4 eV over the channel's valence edge. The cell has one twofold N atom, five fourfold N atoms and one fivefold Si atom. The cell is one of 48 networks that were annealed by switching bonds under a model of springs, with 21 H atoms on chosen sorts of site. The learned potential PET-MAD relaxed the lowest, and r²SCAN chose among eight for a low energy, a clean gap, a small field in the channel and a usual density. The cell was aged until 47 anneals and pushes with PET-MAD proposed nothing that r²SCAN put 0.01 eV lower. r²SCAN then relaxed its atoms and its period. A real interface has many local structures, and this is only one.", "method": "Plane-wave PAW DFT in our DFT code, with waves that fade out about a cutoff of 510 eV and end at 561, the one k-point (¼, ¼, ¼) and 0.01 eV of Gaussian smearing. A model of springs sketched routes for this step, with its possible partners and the sides from which they meet. A learned potential followed those, and proposed 4 routes. The meta-GGA r²SCAN took a single point at each one's top, and relaxed the ends of each, with all atoms free in a fixed lattice. It ran a climbing-image nudged elastic band of five inner images on 3 of them, and the one with about the lowest top is given, with a preference for the named bonds and for low ends. The screened hybrid HSE06 then relaxed that route's ends and band again. The values in the double range-separated hybrid HISS are single points on HSE06's structures. A charge's periodic images are removed by this study's own solution of Komsa and Pasquarello's model for layered dielectrics. A band edge is the bulk's in the same functional, lined up by the potential in its layer. Every functional's start, top and end were solved with a search for lower electronic states. This is one step at one site of one model, and another mechanism can be lower. The energies have no vibrations, tunnelling or temperature.", "known_errors": "Against 10 measured activation energies of H₂'s reaction with dangling bonds and of the H's loss, with zero-point terms, HSE06 was 0.35 eV off on average (16% of their size). That missed our marks, but beat predicting no change between like cases. The others' mean misses were: HISS 0.36 eV (17%), r²SCAN 0.39 eV (18%). At the Si and Ge of a channel, its barriers counted from H₂ in the gas were on average 0.33 eV too low (21%), and its energies to free an H atom 0.48 eV too high (18%). Some of the measured barriers count from H₂ dissolved in the oxide, which could move that first error by 0.1 eV (6%) either way. Those are all in Si, SiGe, SiC or SiO₂, and no other material's, passivant's or step's energy was checked. In 162 cases drawn at random, a wider search from another seed found a top over 0.1 eV lower in r²SCAN for 11, by up to 1.05 eV (65% of its barrier). In 124 cases, VASP's r²SCAN barrier on the same structures differed by 0.01 eV on average (0.9%).", "conventions": "The reaction energy is the end's less the start's. Each is this route's own local minimum, with the reactants or the products side by side, and their lowest form can lie well under it. Atoms keep their numbers in the clean stack, but for added ones and the site's own H, which follow those, and z runs across the layers. Each near atom is given in one periodic image, so a bond may cross the cell's edge. An IAO charge is an atom's charge in our DFT code's intrinsic atomic orbitals. This thin cell's gap is wider than the bulk's, so it can hold a carrier on atoms that it would leave in a thick layer.", "bonds_in_HSE06": {"formed": ["N238–H293"]}, "barrier_eV": {"HSE06": 2.35, "HISS": 2.61, "r²SCAN": 2.3}, "reverse_barrier_eV": {"HSE06": 1.49, "HISS": 1.59, "r²SCAN": 1.34}, "reaction_energy_eV": {"HSE06": 0.86, "HISS": 1.03, "r²SCAN": 0.96}, "agreement_of_the_functionals": {"spread_of_the_barrier": "0.31 eV, or 13% of HSE06's barrier", "all_give_the_reaction_energy_one_sign": true}, "paths": {"HSE06": {"distance_along_it_angstrom": [0.0, 0.52, 1.07, 1.65, 2.1, 2.57, 3.06], "uncorrected_energy_eV": [0.0, 0.2, 1.11, 2.36, 1.5, 0.99, 0.85], "lengths_angstrom": {"Ga147–H293": [2.03, 1.85, 1.73, 1.7, 1.83, 2.01, 2.19], "N238–H293": [2.96, 2.6, 2.11, 1.47, 1.06, 1.02, 1.03]}}, "r²SCAN": {"distance_along_it_angstrom": [0.0, 0.52, 1.11, 1.66, 2.17, 2.71, 3.02], "uncorrected_energy_eV": [0.0, 0.2, 1.19, 2.31, 1.42, 0.99, 0.95], "lengths_angstrom": {"Ga147–H293": [2.03, 1.83, 1.71, 1.69, 1.85, 2.08, 2.17], "N238–H293": [2.97, 2.59, 2.07, 1.47, 1.05, 1.03, 1.03]}}}, "hydrogen's_vibrations_in_r²SCAN": {"moving_atoms_with_all_others_held": ["H293"], "harmonic_modes_per_cm": {"start": [698, 785, 838], "top": ["1348i", 904, 1634], "end": [981, 1239, 3105]}, "zero_point_energy_to_add_eV": {"barrier": {"H": 0.013, "D": 0.01}, "reverse_barrier": {"H": -0.173, "D": -0.122}, "reaction_energy": {"H": 0.186, "D": 0.132}}}, "rates": {"about": "Estimates as (kT/h) exp(−barrier/kT), with any zero-point term above, and with no entropy or tunnelling. They are for atoms that already lie as at that end, so the supply of a reactant isn't in them. A barrier under 0.15 eV has none, nor has a path with no top between its ends, or an end that is held or that lies over a dip. The isotope ratio is from the harmonic partition functions of the modes above. An error of 0.1 eV is a factor of 18 at 125 °C, and of 6 at 400 °C.", "forward at 125 °C": {"log10_per_second": {"HSE06": -17.0, "HISS": -20.3, "r²SCAN": -16.4}, "spread_in_decades": 3.9, "rate_over_that_with_D_for_every_moving_H": 1.1}, "forward at 400 °C": {"log10_per_second": {"HSE06": -4.5, "HISS": -6.5, "r²SCAN": -4.2}, "spread_in_decades": 2.3, "rate_over_that_with_D_for_every_moving_H": 1.2}, "reverse at 125 °C": {"log10_per_second": {"HSE06": -3.8, "HISS": -5.0, "r²SCAN": -1.9}, "spread_in_decades": 3.1, "rate_over_that_with_D_for_every_moving_H": 4.4}, "reverse at 400 °C": {"log10_per_second": {"HSE06": 3.3, "HISS": 2.5, "r²SCAN": 4.4}, "spread_in_decades": 1.9, "rate_over_that_with_D_for_every_moving_H": 2.5}}, "electrons_in_HSE06": {"gap of GaN, eV": 3.21, "start": {"iao_charges": {"H293": -0.17, "Ga118": 0.83, "Ga147": 0.81, "Ga146": 0.83, "Ga149": 0.87, "N238": -1.04}, "localised orbitals over the valence edge of GaN": [{"eV": 3.16, "spin": "both", "filling": 0.0, "largest_shares": {"H293": 0.13, "Ga149": 0.1, "Ga146": 0.07, "N135": 0.06}}]}, "top": {"iao_charges": {"H293": 0.13, "Ga118": 0.79, "Ga147": 0.72, "Ga146": 0.67, "Ga149": 0.8, "N238": -0.96}, "localised orbitals over the valence edge of GaN": [{"eV": -0.44, "spin": "both", "filling": 1.0, "largest_shares": {"N173": 0.1, "N238": 0.09, "H293": 0.08, "Ga146": 0.04}}, {"eV": 2.66, "spin": "both", "filling": 0.0, "largest_shares": {"Ga118": 0.15, "H293": 0.14, "Ga149": 0.11, "N238": 0.09}}]}, "end": {"iao_charges": {"H293": 0.31, "Ga118": 0.69, "Ga147": 0.62, "Ga146": 0.71, "Ga149": 0.77, "N238": -0.9}, "localised orbitals over the valence edge of GaN": [{"eV": 3.0, "spin": "both", "filling": 0.0, "largest_shares": {"Ga149": 0.16, "Ga146": 0.14, "Ga147": 0.07, "N135": 0.06}}]}}, "ends_in_HSE06": {"start": [{"atom": "H293", "bonds_angstrom": {}}, {"atom": "Ga118", "bonds_angstrom": {"N102": 1.885, "N101": 1.888, "N104": 1.892}, "bond_angles_degrees": [115.0, 115.8, 117.5]}, {"atom": "Ga147", "bonds_angstrom": {"N238": 1.863, "N134": 1.886, "N131": 1.888}, "bond_angles_degrees": [108.8, 117.4, 120.1]}, {"atom": "Ga146", "bonds_angstrom": {"N243": 1.881, "N128": 1.882, "N130": 1.914}, "bond_angles_degrees": [109.8, 111.3, 122.8]}, {"atom": "Ga149", "bonds_angstrom": {"N253": 1.839, "N135": 1.864, "N123": 1.881}, "bond_angles_degrees": [113.7, 116.6, 122.0]}, {"atom": "N238", "bonds_angstrom": {"Si198": 1.742, "Si200": 1.765, "Ga147": 1.863}, "bond_angles_degrees": [112.9, 113.2, 119.8]}], "end": [{"atom": "H293", "bonds_angstrom": {"N238": 1.033}}, {"atom": "Ga118", "bonds_angstrom": {"N104": 1.92, "N102": 1.921, "N101": 1.922}, "bond_angles_degrees": [111.4, 111.7, 113.1]}, {"atom": "Ga147", "bonds_angstrom": {"N134": 1.907, "N131": 1.922, "N238": 2.031}, "bond_angles_degrees": [95.3, 114.1, 116.1]}, {"atom": "Ga146", "bonds_angstrom": {"N130": 1.904, "N128": 1.911, "N243": 1.939}, "bond_angles_degrees": [107.3, 111.3, 116.1]}, {"atom": "Ga149", "bonds_angstrom": {"N253": 1.874, "N135": 1.893, "N123": 1.905}, "bond_angles_degrees": [109.2, 112.9, 117.7]}, {"atom": "N238", "bonds_angstrom": {"H293": 1.033, "Si198": 1.82, "Si200": 1.836, "Ga147": 2.031}, "bond_angles_degrees": [81.6, 84.4, 84.8, 115.6, 118.6, 122.1]}]}, "near_atoms_in_HSE06_angstrom": {"start": {"H293": [0.61, -0.06, -1.35], "N238": [-0.56, 0.88, 1.2], "Ga147": [-0.67, 1.32, -0.6], "Ga146": [0.26, -1.89, -0.58], "Si198": [0.86, 0.06, 1.8], "N243": [0.57, -1.58, 1.24], "N131": [-2.31, 0.68, -1.28], "Si200": [-2.06, 0.22, 1.85], "N253": [2.46, 0.45, 1.29], "Ga149": [2.86, 0.65, -0.5], "N128": [-1.43, -2.38, -1.26], "Ga143": [-2.77, -1.12, -0.64], "N290": [-2.51, -1.29, 1.24], "N134": [-0.1, 3.02, -1.19], "Ga118": [0.76, -0.01, -3.42], "N262": [0.92, 0.49, 3.49], "N153": [-3.48, 1.31, 1.38], "N284": [-1.85, 0.29, 3.54], "N102": [-0.56, 1.27, -3.81], "Ga116": [-2.34, 0.72, -3.23], "Ga144": [-3.63, 1.93, -0.6], "N101": [0.32, -1.8, -3.83], "Si202": [-0.51, 1.23, 4.1], "Ga119": [-0.1, 3.06, -3.18], "N104": [2.54, 0.55, -3.75], "N289": [-0.95, 2.81, 3.56], "Ga139": [-1.52, 4.28, -0.63]}, "top, those over 0.1 Å from the start": {"H293": [0.0, 0.0, 0.0], "N238": [-0.52, 0.79, 1.12], "Ga147": [-0.67, 1.36, -0.77], "Ga149": [2.74, 0.62, -0.53]}, "end, those over 0.1 Å from the start": {"H293": [-0.71, -0.31, 0.73], "N238": [-0.6, 0.64, 1.1], "Ga147": [-0.48, 1.18, -0.85], "Ga146": [0.34, -1.81, -0.7], "Si198": [0.94, 0.0, 1.84], "Si200": [-2.2, 0.22, 1.9], "Ga149": [2.69, 0.6, -0.58], "Ga118": [0.77, -0.01, -3.23]}}, "other_routes_in_r²SCAN": ["Its top lies 0.02 eV under the given one's.", "Its top lies 0.00 eV over the given one's."], "run_times": ["r²SCAN relaxation in our DFT code (292 atoms): 60 s on 16 vCPUs (AMD EPYC).", "r²SCAN single point with a search for lower states in our DFT code, 4 runs (292 atoms): 124 to 363 s each on 16 vCPUs (AMD EPYC, AMD EPYC 9755, Intel Xeon).", "sketches of the reaction's routes from a model of springs: 4 s on 2 vCPUs (AMD EPYC).", "searches for saddles and their ends with a learned potential, and not DFT (292 atoms): 45 s on one shared H100.", "r²SCAN single point in our DFT code, 4 runs (292 atoms): 204 to 214 s each on 16 vCPUs (Intel Xeon).", "r²SCAN relaxation of a reaction's end in our DFT code, 8 runs (292 atoms): 115 to 459 s each on 16 vCPUs (AMD EPYC, Intel Xeon, Intel Xeon 6975P-C).", "r²SCAN elastic band in our DFT code, 3 runs (292 atoms): 1,203 to 1,976 s each on 16 vCPUs (Intel Xeon 6975P-C, Intel Xeon Platinum 8488C).", "HSE06 relaxation in our DFT code (292 atoms): 520 s on 16 vCPUs (AMD EPYC).", "HSE06 single point with a search for lower states in our DFT code, 4 runs (292 atoms): 599 to 1,127 s each on 32 vCPUs (AMD EPYC, Intel Xeon).", "HSE06 relaxation of a reaction's end in our DFT code, 2 runs (292 atoms): 327 to 1,121 s each on 16 vCPUs (AMD EPYC, Intel Xeon).", "HSE06 elastic band in our DFT code (292 atoms): 3,824 s on 32 vCPUs (AMD EPYC 9755).", "HISS single point with a search for lower states in our DFT code, 4 runs (292 atoms): 620 to 1,701 s each on 32 vCPUs (AMD EPYC, AMD EPYC 9755, Intel Xeon).", "r²SCAN displacements of hydrogen in our DFT code, 3 runs (292 atoms): 185 to 479 s each on 16 vCPUs (AMD EPYC, AMD EPYC 9755)."]}